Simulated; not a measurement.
{"formula": "SrAlSb", "space_group": "Pnma", "property": "Mössbauer parameters", "of": {"nucleus": "121Sb"}, "method": {"name": "r²SCAN+rVV10", "program": "dft", "known_error": "In our tests its isomer shifts missed 16 measured ones by 0.5 mm/s on average, and its quadrupole couplings missed 83 measured ones of various elements, three of them Sb's, by 10% in the median."}, "notes": ["The parameters are for atoms at rest. Velocities are for the γ ray of 37.13 keV. The coupling is eQVzz, for the ground level's tabulated quadrupole moment Q of −543 mb (Stone, IAEA, INDC(NDS)-0833, 2021).", "The isomer shift is against InSb, from the density at the nucleus by a straight line that is fitted to the measured shifts of 16 sites. In our tests that line put InSb itself at +0.47 mm/s, and not at zero. How well it ranks similar crystals hasn't been tested.", "Spin–orbit coupling is left out, which can move the gradients at and beside Sb. In our tests it moved some heavy elements' by next to nothing, and Bi's in Bi₂Se₃ by over half."], "caution": "The crystal's structure or ground state is in some doubt; see the notes after the results.", "structure": {"cell": {"a": 8.011, "b": 4.878, "c": 9.304}, "sites": [["Sr", "4c", 0.1217, 0.25, 0.172], ["Al", "4c", 0.4937, 0.25, 0.9341], ["Sb", "4c", 0.1646, 0.25, 0.8238]], "relaxed_in": "r²SCAN+rVV10", "starting_structure": "a guess, made by putting other elements into a known structure and scaling its cell"}, "values": {"sites": {"Sb": {"isomer_shift_mm_per_s": 1.13, "quadrupole_coupling_mm_per_s": -10.43, "Vzz_1e21_V_per_m2": 23.8, "asymmetry": 0.35, "Vzz_axis": "at 15° to its shortest bond (to Al)"}}}, "ground_state": {"method": "r²SCAN+rVV10", "program": "dft", "energy_above_hull_meV_per_atom": 99, "magnetic_order": "none"}, "notes_on_the_results": {"notes": ["By Löwdin's projections, Sb's valence shell holds 1.43 s and 3.83 p electrons, of which the p orbital along the axis of Vzz holds 1.07 electrons, and the two across it 1.38 each on average. These counts move charge from anions to cations, so they compare only between sites with like neighbours, and to about 0.03 electron. In our tests such counts followed large changes of a gradient, but not always those of about 10%. In a few test crystals an s electron was worth about −19 mm/s of shift, and a p electron +1.", "The remaining notes are on the crystal's structure and ground state.", "The ground state's bands, in r²SCAN+rVV10, touch or overlap only slightly, and that functional can close a real gap."]}, "run_times": {"this_property": ["r²SCAN+rVV10 single point with electric field gradients, 2 runs (12 atoms): 14 s (240 k-points) and 16 s (540 k-points) on 16 vCPUs (AMD EPYC).", "r²SCAN+rVV10 single point (12 atoms, 240 k-points): 17 s on 16 vCPUs (AMD EPYC).", "Together these used 13 vCPU-minutes."]}}